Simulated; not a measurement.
{"formula": "Ba3FeNb2O9", "space_group": "C2/m", "property": "electric field gradients and quadrupole couplings", "method": {"name": "r²SCAN+U (U = 2.5 eV on Fe)", "program": "dft", "known_error": "In our tests on 74 crystals, none a known magnet or with a U, 83 quadrupole couplings lay typically 10% from the measured ones, but small ones can be far off, and in four salts with nearly degenerate d orbitals Fe's Mössbauer splittings were mostly 1.6 to 3 times too large."}, "notes": ["The gradients are for atoms at rest. Vzz is the tensor's principal value of largest size. A coupling is the size of eQVzz/h, for the isotope's tabulated quadrupole moment Q (Stone, IAEA, INDC(NDS)-0833, 2021). A site's number counts its element's sites in the structure's order.", "The gradients are those of the magnetic state, whose order, uneven filling of the orbitals or slight distortion can give a site a gradient or an asymmetry that the structure's symmetry forbids. Where it makes a site's atoms differ, the largest is given. An NQR line leaves out the hyperfine field of that order, which would split it.", "The remaining notes are on the crystal's structure and ground state.", "In our tests on oxides, the gap in r²SCAN with a U missed measured ones by 0.5 eV on average, and was about as often too wide as too narrow.", "r²SCAN+U can choose the wrong magnetic order, or give one to a crystal that really has none.", "With a U, an order of the d orbitals can distort a crystal far more than it really does."], "caution": "Some of these results are doubtful; see the notes after them.", "values": {"sites": {"Ba1": {"Vzz_1e21_V_per_m2": 1.08, "asymmetry": 0.07, "isotope": "137Ba", "quadrupole_coupling_size_MHz": 6.16, "highest_NQR_line_MHz": 3.08}, "Ba2": {"Vzz_1e21_V_per_m2": 0.93, "asymmetry": 0.86, "isotope": "137Ba", "quadrupole_coupling_size_MHz": 5.33, "highest_NQR_line_MHz": 2.98}, "Fe": {"Vzz_1e21_V_per_m2": 18.6, "asymmetry": 0.11}, "Nb": {"Vzz_1e21_V_per_m2": 1.02, "asymmetry": 0.03, "Vzz_axis": "along c", "isotope": "93Nb", "quadrupole_coupling_size_MHz": 7.92, "highest_NQR_line_MHz": 1.32}, "O1": {"Vzz_1e21_V_per_m2": 1.82, "asymmetry": 0.12, "isotope": "17O", "quadrupole_coupling_size_MHz": 1.13, "highest_NQR_line_MHz": 0.338}, "O2": {"Vzz_1e21_V_per_m2": 1.75, "asymmetry": 0.07, "isotope": "17O", "quadrupole_coupling_size_MHz": 1.09, "highest_NQR_line_MHz": 0.326}, "O3": {"Vzz_1e21_V_per_m2": 0.98, "asymmetry": 0.15, "isotope": "17O", "quadrupole_coupling_size_MHz": 0.608, "highest_NQR_line_MHz": 0.182}, "O4": {"Vzz_1e21_V_per_m2": 1.25, "asymmetry": 0.21, "isotope": "17O", "quadrupole_coupling_size_MHz": 0.772, "highest_NQR_line_MHz": 0.229}}}, "structure": {"cell": {"a": 10.094, "b": 5.762, "c": 7.151, "beta": 90.28}, "sites": [["Ba", "2a", 0, 0, 0], ["Ba", "4i", 0.3346, 0, 0.6649], ["Fe", "2c", 0, 0, 0.5], ["Nb", "4i", 0.3333, 0, 0.176], ["O", "2b", 0, 0.5, 0], ["O", "4e", 0.25, 0.25, 0], ["O", "4i", 0.1746, 0, 0.3222], ["O", "8j", 0.0858, 0.2569, 0.6774]], "relaxed_in": "r²SCAN+U (U = 2.5 eV on Fe)", "starting_structure": "a calculated one, made by putting other elements into a structure from the Materials Project or the Crystallography Open Database and relaxing it with the learned potential PET-OMat"}, "ground_state": {"method": "r²SCAN+U", "program": "dft", "energy_above_hull_meV_per_atom": 0, "magnetic_order": "antiferromagnetic"}, "notes_on_the_results": {"notes": ["By Löwdin's projections, Nb's d orbitals hold 3.10 electrons, and dxy + dx²−y² − (dxz + dyz)/2 − dz² is +0.02, with z along the axis of Vzz. These counts move charge from anions to cations, so they compare only between sites with like neighbours, and to about 0.03 electron. A positive imbalance makes Vzz more positive, but uneven p orbitals, which aren't counted, often outweigh it.", "Where the asymmetry is near 1, Vzz's sign and axis say little.", "The remaining notes are on the crystal's structure and ground state.", "The crystal's structure is within 0.1 Å of space group P-3m1.", "The crystal's relaxation began in space group P-3m1 with 15 atoms in the primitive cell, and didn't keep that symmetry.", "The lowest calculated mixture of competing phases rests on the fitted energy of Fe, with which that metal's compounds are usually off by 0.1 eV for each of its atoms, and seldom by over 0.3. Alloys and other metal-rich compounds of Fe are left out in r²SCAN+U, and one of them might lower the mixture.", "The electrons with a U may settle in several states, and this is the lowest that a search found in this cell."]}, "run_times": {"this_property": ["r²SCAN+U single point with electric field gradients (30 atoms, 120 k-points, spin-polarised): 69 s on 16 vCPUs (AMD EPYC).", "r²SCAN+U single point (30 atoms, 120 k-points, spin-polarised): 89 s on 16 vCPUs (AMD EPYC).", "Together these used 42 vCPU-minutes."]}}